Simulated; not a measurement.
{"formula": "MgIrAuZn", "space_group": "Pmmm", "property": "plasma frequency and Fermi velocity", "method": {"name": "r²SCAN", "program": "The DFT code and BoltzTraP2 26.3.1", "known_error": "In our tests on 28 metals, its plasma frequencies missed the measured ones by 13% in the median and were mostly too high, most of all in the magnets Fe and FeSn, at 1.7 and 2.6 times the measured."}, "notes": ["BoltzTraP2 interpolated the bands from 540 irreducible k-points. The sums over the Fermi surface are at 300 K, without spin–orbit coupling. The plasma frequency is Drude's, unscreened. All electrons are taken to have one mean free path λ, which isn't calculated. Correlations that make electrons heavier are left out."], "structure": {"cell": {"a": 3.558, "b": 4.063, "c": 4.148}, "sites": [["Mg", "1a", 0, 0, 0], ["Ir", "1d", 0.5, 0, 0.5], ["Au", "1f", 0.5, 0.5, 0], ["Zn", "1g", 0, 0.5, 0.5]], "relaxed_in": "r²SCAN", "starting_structure": "a calculated one from the Alexandria database"}, "values": {"plasma_frequency_eV": 5.36, "rms_fermi_velocity_1e5_m_per_s": 8.24, "resistivity_times_mean_free_path_1e-16_ohm_m2": 14.8, "lowest_plasma_frequency_eV": 4.74, "highest_plasma_frequency_eV": 5.95, "resistivity_times_mean_free_path_along_best_axis_1e-16_ohm_m2": 11.6, "resistivity_times_mean_free_path_along_worst_axis_1e-16_ohm_m2": 19.6}, "ground_state": {"method": "r²SCAN", "program": "dft", "energy_above_hull_meV_per_atom": 49, "magnetic_order": "none"}, "notes_on_the_results": {"notes": ["The plasma frequency is 5.95 eV along a, 5.31 along c and 4.74 along b, with a root mean square of 5.36. On their own k-mesh, these sums have 0.24 states per eV and atom at the Fermi level.", "The resistivity times λ is 11.6 × 10⁻¹⁶ Ω m² along a, 15.3 along c and 19.6 along b, with a harmonic mean of 14.8."]}, "run_times": {"this_property": ["r²SCAN single point with band energies, 3 runs (4 atoms, 720 k-points): from 9 s (bands at 205 k-points) to 18 s (bands at 320 k-points) on 4 vCPUs (AMD EPYC), summing to 43 s.", "BoltzTraP2, band interpolation and Boltzmann transport, 2 runs (4 atoms, 4 bands): 9 s (205 irreducible k-points) and 10 s (540 irreducible k-points) on 4 vCPUs (Intel Xeon).", "Together these used 4.1 vCPU-minutes."]}}